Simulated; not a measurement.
{"formula": "CsRhMo2O8", "space_group": "P-3m1", "property": "effective masses", "method": {"name": "r²SCAN without spin–orbit coupling or phonons, as the bare bands' conductivity masses, averaged over each edge's carriers at 300 K", "program": "The DFT code and BoltzTraP2 26.3.1"}, "notes": ["A carrier's mass is the harmonic mean over directions.", "The distance to the next band is the least at one k-point, among the states within 0.1 eV of the edge.", "Values are capped at 50 mₑ. A heavier mass is only rough, and the interpolation's noise can make it far too light.", "Coordinates of k are in the reciprocal axes of the conventional cell.", "The remaining notes are on the crystal's structure and ground state.", "In our tests on compounds of Rh, Ir, Pd, Pt or Au with oxygen or a halogen, the gap in r²SCAN was typically 30 to 50% narrower than HSE06's, which may itself be too wide."], "caution": "Some of these results are doubtful; see the notes after them.", "structure": {"cell": {"a": 5.721, "c": 8.01}, "sites": [["Cs", "1a", 0, 0, 0], ["Rh", "1b", 0, 0, 0.5], ["Mo", "2d", "1/3", "2/3", 0.2885], ["O", "2d", "1/3", "2/3", 0.0732], ["O", "6i", 0.162, 0.838, 0.3547]], "relaxed_in": "r²SCAN", "starting_structure": "a calculated one from the Open Quantum Materials Database"}, "values": {"electron_mass_mₑ": 3.0, "electron_masses_by_direction_mₑ": {"in the ab plane": 2.0, "along c": "over 50"}, "electron_density_of_states_mass_mₑ": 13, "effective_density_of_conduction_states_at_300_K_per_cm3": 1.1e+21, "conduction_bottom_at": "near k = (0.17, 0.17, 0.49)", "distance_to_the_next_conduction_band_eV": 0.07, "hole_mass_mₑ": 2.6, "hole_masses_by_direction_mₑ": {"in the ab plane": 1.8, "along c": "over 50"}, "hole_density_of_states_mass_mₑ": 7.7, "effective_density_of_valence_states_at_300_K_per_cm3": 5.4e+20, "valence_top_at": "L", "distance_to_the_next_valence_band_eV": 0.13}, "ground_state": {"method": "r²SCAN", "program": "dft", "energy_above_hull_meV_per_atom": 11, "magnetic_order": "none"}, "notes_on_the_results": {"notes": ["Electrons, whose edge lies at a point near k = (0.17, 0.17, 0.49): 2.03 mₑ in the ab plane and 1300 along c, with a harmonic mean of 3.04. Their density-of-states mass, with all bands and valleys, is 12.6 mₑ. At the edge's own wavevector, the next band lies 0.27 eV higher. Among the states within 0.1 eV of the edge, that vertical distance falls to about 0.07 eV.", "Holes, whose edge lies at L: 1.75 mₑ in the ab plane and 110 along c, with a harmonic mean of 2.60. Their density-of-states mass, with all bands and valleys, is 7.74 mₑ. At the edge's own wavevector, the next band lies 0.23 eV lower. Among the states within 0.1 eV of the edge, that vertical distance falls to about 0.13 eV.", "The remaining notes are on the crystal's structure and ground state.", "The crystal lies 11 meV per atom above another structure of this formula, one built by analogy with a form of CsMnMo₂O₈, in space group C2/m."], "on_the_method": {"known_error": "We have no test on bands as narrow as its electrons', whose masses depend strongly on the functional, and whose real carriers often hop as small polarons."}}, "run_times": {"this_property": ["r²SCAN single point with band energies, 2 runs (12 atoms, 48 k-points): 11 s (bands at 1 k-point) and 16 s (bands at 32 k-points) on 4 vCPUs (Intel Xeon).", "r²SCAN single point with band energies, 4 runs (12 atoms, 48 k-points): from 4 s (bands at 216 k-points) to 8 s (bands at 263 k-points) on 16 vCPUs, summing to 24 s.", "BoltzTraP2, band interpolation and Boltzmann transport (12 atoms, 5 bands, 471 irreducible k-points): 5 s on 4 vCPUs (Intel Xeon).", "Together these used 8.5 vCPU-minutes."]}}